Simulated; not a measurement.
{"film": "amorphous In–Sn oxide (In:Sn = 9:1)", "defect": "one added H", "series": "Added H atoms in amorphous In–Sn oxide (In:Sn = 9:1), from site to site", "method": "Plane-wave PAW DFT in our DFT code, at the one k-point (¼, ¼, ¼) and at the film's own fixed lattice. r²SCAN found the structures, with the middle of a smooth cutoff at 330 eV in the searches and then at 540 eV. HSE06, DD-PBE0 and HISS are single points at those structures, at 510 eV. DD-PBE0 has 1/ε∞ = 0.242 of exact exchange, by the film's calculated ε∞, and HISS is a double range-separated hybrid. An even number of electrons was relaxed without spin, and then tested for a lower magnetic state in r²SCAN, but in the hybrids only at saddles with a narrow gap. \"HSE06, relaxed\" is no single point, but has each structure converged again in HSE06. At each charge DFT relaxed starting structures about the site, and for a full shell that stayed there a learned potential proposed more. The lowest form at the site was taken, which needn't be the lowest in the cell. Where hops were searched, it then settled, step by step, into any lower minimum that it reaches with its electrons kept, either over less than 0.2 eV or, if that minimum is no hop away, by a way no higher than its lowest hop. Values are for the settled form unless they say otherwise. H was searched throughout one sphere, of radius 3.5 Å about an O, so its forms lie at different places. At +1 it's a hydroxyl. At −1 it was searched as H⁻ on metal, and separately as a hydroxyl beside two electrons that metals trap within 4.2 Å of the H, and a level takes the lower of those in each method unless it says otherwise. That second search mostly began by drawing two metals together as the O between them made way, or by making room for a lone pair on any Sn, Sb or Ge. It had no learned potential, hops or settling, so how fast its form arises is unknown, and charge 0 wasn't started from it. A formation energy has the Fermi level at the conduction edge, counts O from ½O₂ and H from ½H₂ at rest, and has Kumagai and Oba's correction for a charge's images. A level (q/q′) is the Fermi level at which those charges tie. Levels are counted from the same method's conduction edge in the perfect cell, with its atoms at rest, so a negative one is in the gap and a positive one in the band. That edge is at Γ, from a 2×2×2 mesh. Electrons that spread over more than a quarter of the atoms are the band's, and give no value. Atoms' shares and charges, lengths and harmonic wavenumbers are r²SCAN's. A free energy adds the ideal gas and three modes for each atom that comes or goes, and no other change in the film's vibrations or edges. To see whether the glass itself had relaxed, each full shell's form was undone, with any missing O put back in the best of up to 25 holes. A form one hop away wasn't, and may include such a gain. It's the end of one of the lowest few hops, and others may end lower. A metal counts as bonded to O and to H within 2.65 and 2.45 Å for In and 2.6 and 2.35 Å for Sn. A bond to O is broken or made if it passes that by 0.15 Å on both sides. Coordinates are in Å from the O, the vacant site, the H or the middle of two H.", "film's_making": "The film is modelled by 6 cubic and periodic cells of 153 atoms, with no surface and no hydrogen of their own. They're fully oxidised (In at +3, Sn at +4), so no cation dopes them, and they have no carriers. A learned potential cooled each from a melt, at 30 K/ps from 1,900 to 700 K, at no pressure. Its cations began mixed at random, and cells so small can't show whether they would separate. 6 more of this film's cells were dropped for beginning to crystallise. r²SCAN relaxed the cells to zero pressure, though a cube keeps a shear stress, mostly of 1 to 2 GPa, and aged them: it put a vacancy (neutral, and +2) or a proton at each O, or a hydride beside each metal atom, relaxed, undid that and relaxed again, and kept forms that were over 0.04 eV lower with no O–O or metal–metal bond. A wider search can still find lower ones. A sputtered or ALD film isn't made so, and its structure may differ.", "known_errors": "A random sample of defects was repeated, across some tens of amorphous oxides of In or Sn with various other cations. At the same structures, 34 r²SCAN levels differed in VASP by 0.03 eV, and 70 formation energies by 0.05 (root mean squares; 2 and 4% of the gap). From each method's conduction edge, 136 levels lay on average 0.53 eV higher in r²SCAN than in the RPA with G₀W₀'s edge, and 0.38 higher in HSE06 (20 and 14% of G₀W₀'s gap). DD-PBE0's and HISS's differed from the RPA's by 2 and 4% of it (root mean squares), though their gaps are 19 and 23% wider. None of those was a one-electron level, or that of a hydroxyl's own search. At 16 sites in ten oxides with other cations than In, Ga and Zn, about 50% more starts were added to r²SCAN's search for a hydroxyl at −1. Fourteen kept their energy within 0.05 eV. One came out 0.09 eV higher, and one 0.74 lower, which lowers its level by about a third of r²SCAN's gap. The following tests are of the same methods in amorphous In–Ga–Zn oxides. At 34 sites r²SCAN's search was repeated with twice the effort and another seed. Of their 60 forms, 49 kept their energy within 0.05 eV. Seven came out lower, by up to 0.4 eV (about 30% of r²SCAN's gap), and four higher, by up to 0.75. Forms in five compositions were relaxed again in cells eight times as large, in r²SCAN at the lower cutoff and with no new search. Some bare vacancies then gave their electrons to the band, and fell by 0.4 to 1.5 eV (30% of r²SCAN's gap or more), so the small cell can hold forms that a film wouldn't. They were all three neutral ones whose filled level lay within 0.3 eV of the conduction edge, three of 13 from there to 0.7, and seven of nine at +1 within 0.6, but none of 13 deeper forms. With electrons kept at the defect, 39 levels moved by 0.05 eV (root mean square; 4% of that gap), and 81 formation energies by 0.06, but 20 others, in which more than five atoms move over 0.5 Å, by 0.18 (15%). Those tests were made before the hydroxyl was searched at −1. With about twice the starts its energy stayed within 0.05 eV at 17 of 24 sites, fell at six, by up to 0.3 eV (about 25% of r²SCAN's gap), and rose at one, by 0.4. A site then also starts from the whole cell's other minima, which lowered about one in eight, by a median of 0.3 eV and up to 1.2. Others may be missed by as much. In cells eight times as large, 20 forms with two electrons trapped beside one H were relaxed again too. Five of the nine whose filled level lay over r²SCAN's conduction edge or within 0.3 eV of it gave them to the band, but none of 11 deeper ones. With their electrons kept, their levels moved by 0.05 eV (root mean square; 3% of r²SCAN's gap). With the hydroxyl, 13 r²SCAN levels differed in VASP by 0.02 eV (2% of the gap), and 11 lay on average 0.57 eV over the RPA's, HSE06's 0.36 over, DD-PBE0's 0.04 under and HISS's 0.06 over (19, 12, 1 and 2% of G₀W₀'s gap). The correction for images puts its whole charge at the H, which by a model of two point charges lowers its level by about 0.02 eV.", "lab_check": "Nothing that this method gives for defects in this film has been checked against measurements. Against six measured amorphous oxides with Sn or Mg, HSE06's gaps were on average 31% too narrow, and HISS's and DD-PBE0's 12 and 15% off (root mean squares). What follows is of the same method in oxides of In, Ga and Zn alone. We found no measured thermodynamic level or formation energy of this defect in an amorphous film, so those and their trends with composition are unchecked. r²SCAN and HSE06 make H a shallow donor in crystalline ZnO, In₂O₃ and β-Ga₂O₃, as H or muonium is observed to be, while DD-PBE0 and HISS put its (+1/−1) level 0.3 eV under β-Ga₂O₃'s conduction edge. In dense amorphous InGaZnO₄ each method makes the lowest H⁺ stabler than the lowest H⁻ up to the conduction edge, in all eight cells, and in HSE06 no neutral atom was stable at any of 58 sites, as measured carriers and muons imply. A hydroxyl beside two trapped electrons, which was searched after that check, is stabler than the cell's lowest H⁺ at the edge in one of them in DD-PBE0 and HISS, and in none in r²SCAN or HSE06. With no bar set, H⁻'s filled level there (at the 50 or so sites where it stood out from the valence band) was on average 27% shallower in HSE06 than a measured state that grows with H but may be OH's, and 3 to 6% deeper in HISS and DD-PBE0. Five of hydrogen's harmonic wavenumbers in crystalline ZnO and In₂O₃ were 5.3% from measured ones in r²SCAN (root mean square, with the stretches' anharmonicity taken out), which just misses our bar of 5%. HSE06's gap of amorphous InGaZnO₄ is 21% under measured ones, and DD-PBE0's and HISS's are 8 to 9% over.", "cell": {"atoms": "In54 Sn6 O93", "side_Å": 12.61, "film's_density_g/cm³": 6.94}, "site": "cell 4, site 76, an O that was chosen at random, apart from its cell's others", "cell's_gap_eV": {"r²SCAN": 1.04, "HSE06": 1.98, "DD-PBE0": 2.59, "HISS": 2.89, "HSE06, relaxed": 2.07}, "calculated_static_permittivity_in_the_correction": 17.5, "charges": [{"charge": "+1", "starting_structures": "57, of which 18 went to another place or bonding", "hydrogen_is": "a hydroxyl", "hydrogen": [{"nearest_O_Å": 1.048, "next_O_Å": 1.4, "between_those_O_Å": 2.44, "nearest_O's_metals": "In at 2.11 Å (6 O), Sn at 2.34 Å (6 O), In at 2.35 Å (7 O)", "Bader_charge_e": 0.62}], "from_the_chosen_site_Å": 1.16, "film's_change": {"furthest_move": "Sn by 0.28 Å"}, "atoms_within_3.5_Å_xyz": "H 0.00 0.00 0.00; O 0.81 0.66 0.00; O -1.02 -0.95 0.02; In 0.49 -2.01 -1.19; In -0.05 2.38 0.88; In -1.37 -0.77 2.08; Sn 1.01 1.31 -2.24; In 2.31 -0.04 1.67; O 1.86 -2.15 0.48; O 0.68 -0.90 2.69; O 1.61 -0.64 -2.37; O -0.94 1.38 -2.63; In -2.57 -1.42 -1.45; O -2.37 2.24 0.53; O 0.89 3.05 -0.95; O -1.14 1.68 2.84", "H's_wavenumbers_cm⁻¹": [2121, 1389, 1158], "formation_energy_eV": {"r²SCAN": -1.45, "HSE06": -1.34, "DD-PBE0": -1.07, "HISS": -0.94, "HSE06, relaxed": -1.25}, "of_which_the_images'_correction_in_r²SCAN_eV": 0.09, "to_add_for_a_free_energy_eV": {"for its H, against 0.05 bar of H₂": {"100 °C": 0.41, "250 °C": 0.54}}}, {"charge": "0", "searched_without": "any start from the hydroxyl beside trapped electrons, which with one electron may be a form too, and the lowest", "starting_structures": "2, of which 2 gave electrons to the conduction band", "no_form": "r²SCAN found none here, and the hybrids weren't tried."}, {"charge": "−1", "searched_as": "H⁻ on metal", "starting_structures": "45, of which 18 gave electrons to the conduction band and 1 went to another place or bonding", "hydrogen_is": "H on metal", "hydrogen": [{"nearest_O_Å": 2.432, "its_metals": "In at 1.77 Å (4 O), In at 2.04 Å (6 O)", "Bader_charge_e": -0.44}], "from_the_chosen_site_Å": 2.8, "film's_change": {"furthest_move": "O by 1.09 Å", "move_over_0.5_Å": "2 O", "bonds_broken": "1 In–O", "bonds_made": "1 In–O"}, "atoms_within_3.5_Å_xyz": "H 0.00 0.00 0.00; In 1.44 0.07 -1.04; In -1.75 -0.92 0.46; O -0.35 -1.10 2.14; O -1.88 -0.46 -1.69; In 1.55 -0.10 2.21; O 1.25 2.19 -0.99; O -0.86 -2.59 -0.37; O 0.65 1.85 1.98; O 2.82 -0.16 0.51; O -2.60 0.84 1.24; O 1.03 -1.63 -2.34; O -1.78 2.55 -0.68; In -1.66 1.48 -2.46; In -1.38 2.62 1.53; Sn -0.95 -2.12 -2.48", "H's_wavenumbers_cm⁻¹": [1736, 774, 596], "highest_filled_Kohn–Sham_level_with_over_8%_on_H,_where_near_or_over_the_valence_edge_eV": {"r²SCAN": -0.67, "HSE06": -1.49, "DD-PBE0": -2.1, "HISS": -2.34}, "formation_energy_eV": {"r²SCAN": 1.89, "HSE06": 1.87, "DD-PBE0": 1.58, "HISS": 1.54}, "of_which_the_images'_correction_in_r²SCAN_eV": 0.08, "to_add_for_a_free_energy_eV": {"for its H, against 0.05 bar of H₂": {"100 °C": 0.31}}}, {"charge": "−1", "searched_as": "a hydroxyl beside two trapped electrons", "starting_structures": "103, of which 88 gave electrons to the conduction band, 8 went to another place or bonding and 1 trapped their charge elsewhere in the film", "hydrogen_is": "a hydroxyl", "hydrogen": [{"nearest_O_Å": 1.001, "next_O_Å": 1.68, "between_those_O_Å": 2.66, "nearest_O's_metals": "In at 2.20 Å (6 O), In at 2.26 Å (6 O), In at 2.35 Å (6 O)", "Bader_charge_e": 0.6}], "trapped_electrons": {"of_the_highest_filled_level": "Sn with 4 O has 22% (and gains 0.87 e), In with 5 O has 5% (and gains 0.15 e)", "closest_of_those_metals": "Sn–In at 2.90 Å, against 3.13 in the perfect film"}, "from_the_chosen_site_Å": 2.55, "film's_change": {"furthest_move": "O by 1.47 Å", "move_over_0.5_Å": "19 O, 3 In and 1 Sn", "bonds_broken": "11 In–O and 3 Sn–O", "bonds_made": "12 In–O and 1 Sn–O"}, "atoms_within_3.5_Å_xyz": "H 0.00 0.00 0.00; O -0.45 0.86 0.23; O 0.62 -1.56 0.01; O -1.88 -0.47 -1.36; In 1.35 1.92 0.95; In -2.42 0.01 0.93; In -1.04 1.35 -1.99; In 0.45 -1.56 2.10; In -0.94 -2.23 -1.43; O 0.68 0.49 2.73; O 1.64 2.01 -1.29; O 0.45 0.15 -2.93; O -1.84 -1.59 2.13; Sn 2.37 0.54 -2.43; O 3.21 1.02 0.75", "H's_wavenumbers_cm⁻¹": [3012, 1198, 1056], "trapped_electrons'_Kohn–Sham_level_eV": {"r²SCAN": 0.19, "HSE06": -0.2, "DD-PBE0": -0.78, "HISS": -0.6, "HSE06, relaxed": -0.44}, "formation_energy_eV": {"r²SCAN": 1.37, "HSE06": 1.37, "DD-PBE0": 1.09, "HISS": 1.39, "HSE06, relaxed": 1.36}, "of_which_the_images'_correction_in_r²SCAN_eV": 0.04, "relaxed_at_+1,_in_r²SCAN_at_the_lower_cutoff": {"over_the_form_given_at_+1_eV": 1.21, "film's_furthest_atom_from_its_first_place_Å": 1.54}}], "level_(+1/−1)_from_the_conduction_edge_eV": {"r²SCAN": 1.41, "HSE06": 1.36, "DD-PBE0": 1.08, "HISS": 1.16, "HSE06, relaxed": 1.31}, "that_level_with_each_form_at_−1_eV": {"searched as H⁻ on metal": {"r²SCAN": 1.67, "HSE06": 1.61, "DD-PBE0": 1.32, "HISS": 1.24}, "searched as a hydroxyl beside two trapped electrons": {"r²SCAN": 1.41, "HSE06": 1.36, "DD-PBE0": 1.08, "HISS": 1.16, "HSE06, relaxed": 1.31}}, "stable_charge_at_the_conduction_edge,_before_any_hop": {"r²SCAN": "+1", "HSE06": "+1", "DD-PBE0": "+1", "HISS": "+1", "HSE06, relaxed": "+1"}, "those_methods_agree_on_it": true, "notes": ["In the first form at −1, relaxing in HSE06 led to another structure, with a move of 0.7 Å, so that has no value.", "In the second form at −1, in r²SCAN and HSE06, the highest filled level lies over the conduction edge or within 0.3 eV of it, so in a larger cell the band may take its electrons.", "In the second form at −1, the film doesn't go back once the defect is undone, but in r²SCAN stays 0.10 eV over where it began."], "note_on_the_runs": "A run of rough relaxations has up to four, with the time of all and the steps of the longest.", "run_times": ["rough r²SCAN relaxations of a search, in our DFT code, 61 runs (153 to 154 atoms): 58 to 2,483 s each on 4 vCPUs (AMD EPYC, Intel Xeon).", "relaxations with a learned potential, and not DFT, 2 runs (154 atoms): 6 s each on one shared H100.", "r²SCAN relaxation and single point, in our DFT code, 5 runs (153 to 154 atoms): 145 to 488 s each on 8 vCPUs (AMD EPYC, Intel Xeon).", "single points in HSE06, DD-PBE0, HISS, with the search for lower states, in our DFT code, 4 runs (153 to 154 atoms): 34 to 53 s each on one H100.", "HSE06 relaxation and single point, in our DFT code, 4 runs (153 to 154 atoms): 22 to 32 s each on one H100.", "r²SCAN force constants by finite differences, in our DFT code, 3 runs (154 atoms): 354 to 855 s each on 8 vCPUs (AMD EPYC, Intel Xeon).", "the molecule H₂ in each method, in our DFT code (2 atoms): 97 s on 8 vCPUs (AMD EPYC).", "single points in r²SCAN, HSE06, DD-PBE0, HISS, with the search for lower states, in our DFT code (153 atoms): 103 s on one H100.", "single points in HSE06, with the search for lower states, in our DFT code (153 atoms): 47 s on one H100."]}